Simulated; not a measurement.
{"formula": "NiAu14Sn", "space_group": "Amm2", "property": "electric field gradients and quadrupole couplings", "method": {"name": "r²SCAN", "program": "dft", "known_error": "In our tests on 74 crystals, 83 quadrupole couplings of various elements lay typically 10% from the measured ones, and within 25% four times in five, though small ones can be far off."}, "notes": ["Spin–orbit coupling is left out, which can move the gradients at and beside Au and Sn. In our tests it moved some heavy elements' by next to nothing, and Bi's in Bi₂Se₃ by over half."], "caution": "Some of these results are doubtful; see the notes after them.", "values": {"sites": null}, "structure": {"cell": {"a": 9.596, "b": 5.75, "c": 10.092}, "sites": [["Ni", "2a", 0, 0, 0], ["Au", "2b", 0.5, 0, 0.1601], ["Au", "2b", 0.5, 0, 0.6615], ["Au", "4c", 0.244, 0, 0.832], ["Au", "4c", 0.2552, 0, 0.3282], ["Au", "4d", 0, 0.2472, 0.2509], ["Au", "4e", 0.5, 0.2486, 0.9124], ["Au", "8f", 0.2436, 0.2464, 0.0784], ["Sn", "2a", 0, 0, 0.4989]], "relaxed_in": "r²SCAN", "starting_structure": "a calculated one from the Alexandria database"}, "ground_state": {"method": "r²SCAN", "program": "dft", "energy_above_hull_meV_per_atom": 55, "magnetic_order": "none"}, "notes_on_the_results": {"notes": ["The gradients are for atoms at rest. Vzz is the tensor's principal value of largest size, in 10²¹ V/m², and η its asymmetry. C_Q is the size of eQVzz/h, for ¹⁹⁷Au, which has spin 3/2 and Q = +547 mb (Stone, IAEA, INDC(NDS)-0833, 2021). A site's number counts its element's sites in the structure's order. None is given as a value, since a gradient at Au didn't settle.", "At Au1, Vzz = +2.73 along a and η = 0.20, so ¹⁹⁷Au has C_Q = 36.1 MHz and its NQR line at 18.2 MHz. A coarser mesh of k-points changes it by 14%.", "At Au2, Vzz = +4.06 along a and η = 0.36, so ¹⁹⁷Au has C_Q = 53.6 MHz and its NQR line at 27.4 MHz. A coarser mesh of k-points changes it by 11%.", "The gradient at Au3 didn't settle, since its Vzz of about +1.60 changes by 0.52 on a coarser mesh of k-points.", "At Au4, Vzz = +6.23 along its bonds to Au and Sn and η = 0.22, so ¹⁹⁷Au has C_Q = 82.4 MHz and its NQR line at 41.5 MHz. A coarser mesh of k-points changes it by 6%.", "At Au5, Vzz = +10.1 towards a neighbouring Sn and η = 0.40, so ¹⁹⁷Au has C_Q = 133 MHz and its NQR line at 68.2 MHz.", "At Au6, Vzz = ±2.12 and η = 0.97, so ¹⁹⁷Au has C_Q = 28.0 MHz and its NQR line at 16.1 MHz. A coarser mesh of k-points changes it by 21%.", "At Au7, Vzz = +5.83 along its bonds to Au and Sn and η = 0.34, so ¹⁹⁷Au has C_Q = 77.1 MHz and its NQR line at 39.3 MHz. A coarser mesh of k-points changes it by 9%.", "By Löwdin's projections, Au4's d orbitals hold 9.76 electrons, and dxy + dx²−y² − (dxz + dyz)/2 − dz² is +0.02, with z along the axis of Vzz; Au5's d orbitals hold 9.73 electrons, and dxy + dx²−y² − (dxz + dyz)/2 − dz² is +0.05, with z along the axis of Vzz; Au7's d orbitals hold 9.75 electrons, and dxy + dx²−y² − (dxz + dyz)/2 − dz² is +0.03, with z along the axis of Vzz. These counts move charge from anions to cations, so they compare only between sites with like neighbours, and to about 0.03 electron. A positive imbalance makes Vzz more positive, but uneven p orbitals, which aren't counted, often outweigh it.", "Vzz at other sites: Ni +3.04, Sn −7.46.", "At another element's site that isn't called unsure, a coarser mesh of k-points may change the gradient by up to a quarter, or by 0.04 × 10²¹ V/m² where it is small."]}, "run_times": {"this_property": ["r²SCAN single point with electric field gradients, 2 runs (16 atoms, 800 eV cutoff): 3.0 min (400 k-points) and 4.8 min (847 k-points) on 16 vCPUs (Intel Xeon).", "r²SCAN single point (16 atoms, 768 k-points): 1.7 min on 16 vCPUs (Intel Xeon).", "Together these used 2.5 vCPU-hours."]}}